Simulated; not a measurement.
{"formula": "Ba2PdIr3O12", "space_group": "R-3m", "property": "Mössbauer parameters", "of": {"nucleus": "193Ir"}, "method": {"name": "r²SCAN", "program": "dft", "known_error": "These runs use the DFT code's usual PAW data, as the ground state did."}, "notes": ["The hyperfine field rests on the calculated magnetic order, leaves out its orbital and dipolar parts, which can be as large, and isn't given as a value. It has hardly been tested at this nucleus, and may be several times off.", "Spin–orbit coupling is left out, which can move the gradients at and beside Ir. In our tests it moved some heavy elements' by next to nothing, and Bi's in Bi₂Se₃ by over half.", "The gradients are those of the magnetic state, whose order, uneven filling of the orbitals or slight distortion can give a site a gradient or an asymmetry that the structure's symmetry forbids.", "The gradient at Ir depends on how its open d shell is filled, which spin–orbit coupling, left out here, can change. In our tests on four salts of Fe with nearly degenerate d orbitals, the splittings were mostly 1.6 to 3 times too large.", "The remaining notes are on the crystal's structure and ground state.", "Without a U, r²SCAN can turn an insulating oxide or halide with moments into a metal.", "The magnetic orders were compared without spin–orbit coupling, which is strong on Ir, and can change which is lowest.", "r²SCAN can give a metal moments that are too large, or that the real one lacks, and can choose the wrong order."], "caution": "The crystal's structure or ground state is in some doubt; see the notes after the results.", "values": {"sites": {"Ir": {"isomer_shift_mm_per_s": 0.47, "quadrupole_splitting_mm_per_s": -4.45, "Vzz_1e21_V_per_m2": -27.2, "asymmetry": 0.61, "contact_hyperfine_field_T": null}}}, "structure": {"cell": {"a": 7.114, "c": 16.777}, "sites": [["Ba", "6c", 0, 0, 0.3827], ["Pd", "3a", 0, 0, 0], ["Ir", "9d", 0.5, 0, 0.5], ["O", "18h", 0.1398, 0.8602, 0.1832], ["O", "18h", 0.1451, 0.8549, 0.9452]], "relaxed_in": "r²SCAN", "starting_structure": "a calculated one from the Alexandria database"}, "ground_state": {"method": "r²SCAN", "program": "dft", "energy_above_hull_meV_per_atom": 35, "magnetic_order": "ferrimagnetic"}, "notes_on_the_results": {"notes": ["The parameters are for atoms at rest. Velocities are for the γ ray of 73 keV. The splitting has the sign of eQVzz, for the ground level's tabulated quadrupole moment Q of +751 mb (Stone, IAEA, INDC(NDS)-0833, 2021).", "At Ir the calculation gives a contact hyperfine field of size 15.4 to 32.3 T.", "By Löwdin's projections in the DFT code, Ir's d orbitals hold 6.70 electrons, and dxy + dx²−y² − (dxz + dyz)/2 − dz² is −0.50, with z along the axis of Vzz. These counts move charge from anions to cations, so they compare only between sites with like neighbours, and to about 0.03 electron. A positive imbalance makes Vzz more positive, but uneven p orbitals, which aren't counted, often outweigh it.", "The isomer shift is against Ir metal, from the density at the nucleus by a straight line that is fitted to the measured shifts of 7 sites. So few sites make the known error itself unsure, and five of them are complex ions, which we calculated in salts of our own choice.", "The remaining notes are on the crystal's structure and ground state.", "In its magnetic order, a distortion strains the crystal by up to 0.3% and shifts atoms by up to 0.07 Å, which is averaged out in the structure that is given."]}, "run_times": {"this_property": ["r²SCAN single point with electric field gradients (18 atoms, 9×9×9 k-mesh, spin-polarised): 72 s on 16 vCPUs (Intel Xeon).", "r²SCAN single point with electric field gradients on a coarser k-mesh as a check (18 atoms, 7×7×7 k-mesh, spin-polarised): 58 s on 16 vCPUs (Intel Xeon).", "r²SCAN single point (18 atoms, 484 k-points, spin-polarised): 1.9 min on 16 vCPUs (AMD EPYC).", "Together these used 65 vCPU-minutes."]}}